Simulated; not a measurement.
{"formula": "Pt2CuZn8", "space_group": "Immm", "property": "optical response and colour of a metal", "method": {"name": "r²SCAN", "program": "dft", "known_error": "In our tests on 21 metals, its reflectance near 633 nm missed the measured one by 4 percentage points in the median, but by 19 to 28 in copper, TiN and AuAl₂, and in an earlier test by 38 in VN."}, "notes": ["The spectrum is that of independent particles, without local fields or spin–orbit coupling. The free electrons' damping isn't calculated, but taken as 0.1 eV. The transitions between bands are smeared by 0.1 eV, and their lifetimes, which would smooth peaks and dips, are left out.", "A reflectance is a flat surface's at normal incidence, and the colour is that of its mirror reflection in daylight. They and ε are means over polarisations. The film is free-standing and has that mean ε, and the sunlight is AM1.5G. The sphere is far smaller than the wavelength, and a value for a range is a mean over photon energy.", "The lowest plasmon is taken as the first energy at which ε₁ rises through zero with an ε₂ under 2, or under 5 if that zero is sharp. The strongest peak of energy loss can lie far higher. Over 8 eV ε₁ often grazes zero, so the plasmon can be many eV wide, and another zero could have counted. Its energy hasn't been tested against measurement."], "structure": {"cell": {"a": 4.127, "b": 7.22, "c": 10.613}, "sites": [["Pt", "4i", 0, 0, 0.2882], ["Cu", "2a", 0, 0, 0], ["Zn", "4h", 0, 0.1846, 0.5], ["Zn", "4j", 0.5, 0, 0.1349], ["Zn", "8l", 0, 0.2923, 0.1481]], "relaxed_in": "r²SCAN", "starting_structure": "a calculated one from the Alexandria database"}, "values": {"unscreened_plasma_energy_of_free_electrons_eV": 6.46, "least_unscreened_plasma_energy_over_polarisations_eV": 5.85, "polarisation_of_plasmon_and_onset": "along a", "lowest_plasmon_eV": 13.85, "interband_onset_eV": null, "reflectance_percent": {"450 nm": 56, "550 nm": 65, "633 nm": 69, "650 nm": 70}, "permittivity_at_633_nm": {"ε1": -13, "ε2": 16}, "interband_ε2": {"0.5 eV": 100, "0.75 eV": 49, "1 eV": 39, "1.25 eV": 30, "1.5 eV": 24, "2 eV": 15, "3 eV": 12, "5 eV": 5.6}, "plasmonic_quality_−ε1/ε2_at_633_nm": 0.8, "colour_CIELAB": {"L*": 84, "a*": 0, "b*": 8, "C*": 8}, "sunlight_absorbed_by_an_opaque_piece_percent": 28, "daylight_through_a_10_nm_film_percent": 28, "width_of_hyperbolic_range_eV": 0.0, "absorption_of_a_small_sphere_in_water_um2_per_um3": {"400 to 700 nm": 18, "700 to 1350 nm": 3.2}, "mean_interband_ε2_from_800_to_2500_nm": 43}, "ground_state": {"method": "r²SCAN", "program": "dft", "energy_above_hull_meV_per_atom": 48, "magnetic_order": "none"}, "notes_on_the_results": {"notes": ["The free electrons' plasma energy is 6.46 eV (7.3 along a, 6.2 along b and 5.8 along c). The plasmon is given for light polarised along a, where the crystal conducts best. With the transitions between bands, the lowest plasmon lies at 13.85 eV, where that polarisation's ε₁ rises through zero and ε₂, with the free electrons' part, is 1.2.", "For light polarised along a, the ε₂ of the transitions between bands is already over 1 at 0.3 eV, the lowest energy that is looked at, so no onset is given. A clear window, in which it stays under 1 just above the plasmon, is looked for only where the plasmon lies under 5 eV.", "At 633 nm, by axis, ε is −11 + 13i along a, −19 + 16i along b and −8.9 + 19i along c. Depending on the polarisation, it reflects 68% along a, 76% along b and 63% along c, a contrast of 13 points.", "The absorption of a small sphere of it in water has no strong, clear peak between 0.5 and 5 eV, but rises to 95 μm² per μm³ by 5 eV. The sphere's plasmon needs ε₁ near −3.5 and a small ε₂."]}, "run_times": {"this_property": ["r²SCAN single point with independent-particle optics (11 atoms, 384 k-points, 96-point k-mesh for the optics, 137 bands, k·p interpolation between the k-points): 2.1 min on 4 vCPUs (AMD EPYC)."]}}